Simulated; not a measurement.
{"formula": "YbBr2", "space_group": "Pnnm", "property": "band gap", "method": {"name": "HSE06, without phonons or spin–orbit coupling, but for the values that name the coupling", "program": "dft", "known_error": "In our tests on two compounds of divalent ytterbium, HSE06's gap without spin–orbit coupling was 0.3 and 0.85 eV narrower than the measured one."}, "notes": ["The change that spin–orbit coupling makes to the gap is from HSE06 made self-consistent with it.", "HSE06 puts ytterbium's filled 4f levels too high, so a gap that starts from them is too narrow, and far too narrow with the coupling.", "The remaining notes are on the crystal's structure and ground state.", "r²SCAN binds trivalent Yb too weakly, by about 0.6 eV for each Yb atom beyond its usual error, and divalent YbCl₂ by 0.4, in our tests against measurement.", "r²SCAN puts ytterbium's filled 4f states too high, so the real gap may be much wider than r²SCAN's."], "structure": {"cell": {"a": 6.481, "b": 6.925, "c": 4.243}, "sites": [["Yb", "2a", 0, 0, 0], ["Br", "4g", 0.2519, 0.3437, 0]], "relaxed_in": "r²SCAN+rVV10", "starting_structure": "a calculated one from the Materials Project"}, "values": {"band_gap_eV": 3.18, "gap_type": "direct", "valence_top_at": "Γ", "conduction_bottom_at": "Γ", "least_direct_gap_eV": 3.18, "band_gap_with_spin_orbit_eV": 2.56, "least_direct_gap_with_spin_orbit_eV": 2.56}, "ground_state": {"method": "r²SCAN+rVV10", "program": "dft", "energy_above_hull_meV_per_atom": 16, "band_gap_eV": 0.98, "band_gap_with_spin_orbit_eV": 0.44, "magnetic_order": "none"}, "notes_on_the_results": {"notes": ["The remaining notes are on the crystal's structure and ground state.", "The crystal lies 16 meV per atom above another structure of this formula, one built by analogy with a form of YbI₂, in space group P-3m1."]}, "run_times": {"this_property": ["HSE06 single point with band energies (6 atoms, 108 k-points, bands at 7 k-points): 98 s on 16 vCPUs (AMD EPYC).", "HSE06 single point (6 atoms, 24 k-points): 16 s on 16 vCPUs (AMD EPYC).", "HSE06+SOC single point (6 atoms, 24 k-points): 97 s on 16 vCPUs (AMD EPYC).", "Together these used 56 vCPU-minutes."]}}